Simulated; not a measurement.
{"formula": "Mg2IrZn6", "space_group": "P4_2/mnm", "property": "Bader charges", "method": {"name": "r²SCAN, with Bader's analysis of the density", "program": "our DFT code", "known_error": "In our tests on over 100 crystals, our DFT code's and VASP's mean charges of an element differed by 0.01 e in the median, and by about 0.3 e at most, in perchlorates, where our DFT code's match a calculation with all the electrons."}, "notes": ["Sites are numbered by element in the order of the structure's list, and are given only where an element's atoms differ by 0.05 e or more.", "A Bader charge is not an oxidation state: in a salt it's usually smaller, and in an alloy it also counts how the atoms share the space.", "Our own script averages the atoms' charges, and gives any maximum of the density on a bond between two like atoms of a non-metal or metalloid to those atoms.", "Electrons between the atoms, as in an electride, count as an atom's unless the density has a maximum there.", "The values leave out spin–orbit coupling."], "values": {"mean_charges_e": {"Mg": 1.6, "Ir": -1.66, "Zn": -0.26}, "charges_of_unlike_sites_e": {"Zn1": -0.18, "Zn2": -0.29}, "mean_basin_volumes_Å3": {"Mg": 5.4, "Ir": 24.5, "Zn": 16.2}}, "structure": {"cell": {"a": 8.264, "c": 3.878}, "sites": [["Mg", "4f", 0.3378, 0.3378, 0], ["Ir", "2a", 0, 0, 0], ["Zn", "4g", 0.3363, 0.6637, 0], ["Zn", "8i", 0.0045, 0.664, 0]], "relaxed_in": "r²SCAN", "starting_structure": "a calculated one from the Alexandria database"}, "ground_state": {"method": "r²SCAN", "program": "our DFT code", "energy_above_hull_meV_per_atom": 118, "magnetic_order": "none"}, "run_times": {"this_property": ["Our DFT code, r²SCAN single point with Bader charges (18 atoms, 350 k-points): 83 s on 4 vCPUs (Intel Xeon)."]}}